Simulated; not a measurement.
{"property": "capture of carriers at a defect's level", "host": "diamond", "formula": "C", "space_group": "Fd-3m", "defect": "Sn on a site of C next to Sn on a site of C", "symbol": "Sn_C–Sn_C", "level": "(-1/-2)", "series": ["Capture at the levels of Sn_C–Sn_C in diamond", "Capture at the (-1/-2) level of Sn_C in diamond, alone and with a neighbouring defect"], "method": "Every value is calculated by DFT, and not measured, in our plane-wave PAW DFT code. Each is under its method's name: the screened hybrid HSE06; DD-r²SCAN, which is r²SCAN with a share of 1/ε∞ = 0.173 of unscreened exact exchange; the middle-range hybrid HISS; or plain r²SCAN, whose gap is too narrow. The cell has 216 sites, on r²SCAN's lattice, with a shifted 2×2×2 k-mesh and smooth cutoffs centred on 390 eV (HSE06, DD-r²SCAN, HISS and r²SCAN). Each charge's start came from a search of many sites, shapes and spins in r²SCAN and HSE06, on an earlier build. HSE06 relaxed those starts. To find two states that a downhill path joins, one charge's structure is then given the other charge and relaxed. Each method relaxed both states at those spins, and followed each along the line through the minima, with closed shells kept unpolarised. Lower electronic states were searched for at both minima's structures, and not at the other points. The points take a looser SCF tolerance than the default, which moved a test's energy by under 0.2 meV. Where the carrier leaves its orbital on the defect, the difference of the two curves is extended as a straight line. Levels have Kumagai and Oba's correction (Phys. Rev. B 89, 195205), and count from that method's own band edges. Cross-sections follow Alkauskas, Yan and Van de Walle (Phys. Rev. B 90, 075202), on each method's anharmonic curves. All take HSE06's electron–phonon coupling with the bands within 26 meV of the edge, uncorrected for the cell's charge, and a point charge's Sommerfeld factor at HSE06's harmonic mean mass. That analysis is by our own code. There is no spin–orbit coupling, dispersion term, vibrational entropy or narrowing of the gap by vibrations.", "lab_check": {"result": "This kind missed most of the marks that were set before it was compared with measurements. Only its levels passed. The figures are HSE06's, mostly for Si, Ge and GaN, and no gate oxide or silicon nitride was checked.", "levels": "Passed in HSE06 and DD-r²SCAN, and missed in the other two. 55 of 57 were found, and missed by 0.13 eV on average (10% of the gap), and by up to 0.67. DD-r²SCAN's missed by 0.13, HISS's by 0.18 and r²SCAN's by 0.28. Differences within a host missed by 0.14 eV, which is 90% of their mean size, though those over 0.2 eV had the right sign in 93% of pairs. The only three in oxides (Ga₂O₃ and ZnO) were all about 0.4 eV too shallow (34 to 71% of their depth). HSE06's gaps of GaN and AlN are 8% too narrow, and the other hybrids' 5 to 16% too wide. Oxides' gaps may be further off.", "relaxation_energies": "Missed. 20 were too large by 0.17 eV on average (53% of the measured mean), as an offset and not a factor, and the other hybrids' were larger still. In GaN about 0.07 eV of that comes from how the measured ones are defined. Changes within a host were good to 28%, and those over 0.1 eV had the right sign in 96% of pairs. Ten phonon energies were 37% too low, largely as they leave out the ions beyond the cell.", "light": "Missed. All 16 energies were too low, by 0.45 eV on average (17%; DD-r²SCAN's missed by 12% and HISS's by 11%) and by up to 1.3 in ZnO, though changes over 0.2 eV within a host all had the right sign. Ten widths in GaN were within 11% on average, but their order was unreliable.", "cross_sections": "Missed badly. 30 of 44 got a value. The 16 that release under three times their relaxation energy were off by a median factor of 10, and by up to 10⁵. The other 14 were off by a median factor of about 6,000, and by up to 10¹⁰ or more, nearly all too low, as were all 7 at attractive centres.", "barriers": "Missed. The cross-sections' own had a value for only 11, which missed by 0.02 eV on average, or as much as their size. Of the 16 classical barriers on the curves, 8 were under 0.1 eV, and the rest were 0.12 to 2.3 eV. So a high barrier or a small cross-section here doesn't show that the real capture is slow."}, "known_error": "A random sample, of 69 levels of 25 defects, was repeated in HSE06 in a cell about twice as large, at one k-point. In gaps over 2 eV the levels moved by 0.3% of the gap on average, the relaxation energies by 1.5% of their mean and the barriers by 5% of theirs. In narrower gaps those were 1.3%, 7% and 27%, the last mostly in a few cases. Cross-sections typically moved under twofold, but at worst by over 10⁵ (in Ge). By the later, fuller set of those repeats, about one in nine distances between the minima, and one in seven Huang–Rhys factors, moved by 10% or more. Searching 26 crossings in all coordinates changed their barriers by about 20% of their mean, and lowered 5 by over 0.1 eV. In a small cell, VASP's HSE06 repeated 172 sums of the two relaxation energies to 0.3% of their mean in the wider gaps, and to 0.5% in the narrower. In one more it ended in another electronic state, and was 55% higher. A barrier that rests on an extended curve is rough. Searching 61 defects again, with three times the random moves, found a lower state at 7 of their 183 stable charges (4%).", "definitions": "Q is the mass-weighted distance along the straight line from the higher charge's minimum (x = 0) to the lower's (x = 1). A charge's relaxation energy is its energy at the other's structure above its own minimum. Its phonon energy is from the cell's curvature along Q about that minimum, and its Huang–Rhys factor counts the phonons in its relaxation. A barrier on the curves is the least classical energy at which the two states meet, with the carrier at its band's edge. Tunnelling or a crossing off the line can make a real activation energy far lower, and a repulsive centre's field adds to it. Marcus's is (released − λ)²/4λ, for the mean relaxation energy λ, where the two are within twofold. A capture is inverted if it releases more than the final charge's relaxation energy. Light's energies are vertical ones, between the level and that band's edge. They're given where they lie in the gap and both charges keep the carrier on the defect, and don't show that it glows. A width is at half height, for a Gaussian. It takes one vibration along the line for all those in the cell, and so is narrower than they would give wherever soft and stiff ones both take part. A cross-section is for direct capture by many phonons alone, into one final structure, and is the coefficient over √(3kT/m), with the density-of-states mass. It leaves out capture through excited or hydrogen-like states, other vibrations, Auger capture and light, so a real one can be far larger. The carrier is taken to be in its band, though many oxides trap holes by themselves. A host's atom between the sites, with an empty site beside it, has sometimes just swung aside by about 1 Å, with its bonds whole. A small v is a vacancy.", "notes_with_values_in_HSE06_unless_they_name_another_method": ["Some of these results are doubtful; see the notes after them."], "band_gap_eV": {"HSE06": 5.29, "DD-r²SCAN": 5.59, "HISS": 6.02, "r²SCAN": 4.36}, "level_above_valence_band_eV": {"HSE06": 4.2, "DD-r²SCAN": 4.38, "HISS": 4.62, "r²SCAN": 3.71}, "distance_between_the_minima_u½Å": {"HSE06": 1.21, "DD-r²SCAN": 1.24, "HISS": 1.31, "r²SCAN": 1.0}, "longest_move_of_an_atom_Å": {"HSE06": 0.11, "DD-r²SCAN": 0.11, "HISS": 0.12, "r²SCAN": 0.09}, "states": [{"charge": -1, "net_spin_μB": 1, "structure_in_HSE06": "One Sn lies on a 4-fold site of C, with 5 C at 1.91 to 2.26 Å and 1 Sn at 2.44 Å. One Sn lies between the sites, with 9 C at 1.87 to 2.42 Å and 1 Sn at 2.44 Å. A 4-fold site of C is empty, 1.44 Å from the Sn and 1.03 Å from the Sn. Those two atoms are 2.44 Å apart. Of the host's other atoms, these have drawn apart: C–C from 1.54 to 2.59 Å and C–C from 1.54 to 2.38 Å.", "relaxation_energy_eV": {"HSE06": 0.16, "DD-r²SCAN": 0.19, "HISS": 0.27, "r²SCAN": 0.1}, "phonon_energy_meV": {"HSE06": 36, "DD-r²SCAN": 37, "HISS": 39, "r²SCAN": 34}, "Huang_Rhys_factor": {"HSE06": 4.4, "DD-r²SCAN": 5.1, "HISS": 6.9, "r²SCAN": 3.1}}, {"charge": -2, "net_spin_μB": 0, "structure_in_HSE06": "One Sn lies on a 4-fold site of C, with 5 C at 1.91 to 2.14 Å and 1 Sn at 2.44 Å. One Sn lies between the sites, with 9 C at 1.89 to 2.40 Å and 1 Sn at 2.44 Å. A 4-fold site of C is empty, 1.43 Å from the Sn and 1.05 Å from the Sn. Those two atoms are 2.44 Å apart. Of the host's other atoms, these have drawn apart: C–C from 1.54 to 2.57 Å and C–C from 1.54 to 2.57 Å.", "relaxation_energy_eV": {"HSE06": 0.35, "DD-r²SCAN": 0.37, "HISS": 0.43, "r²SCAN": 0.25}, "phonon_energy_meV": {"HSE06": 45, "DD-r²SCAN": 45, "HISS": 46, "r²SCAN": 46}, "Huang_Rhys_factor": {"HSE06": 7.7, "DD-r²SCAN": 8.2, "HISS": 9.3, "r²SCAN": 5.4}}], "electron_capture": {"reaction": "Sn_C–Sn_C(-1) + e⁻ → Sn_C–Sn_C(-2)", "centre": "repulsive", "energy_released_eV": {"HSE06": 1.09, "DD-r²SCAN": 1.21, "HISS": 1.4, "r²SCAN": 0.65}, "barrier_on_the_curves_eV": {"r²SCAN": 0.08}, "Marcus's_barrier_eV": {"DD-r²SCAN": 0.76, "HISS": 0.78}, "emitted_light_eV": {"HSE06": 0.75, "DD-r²SCAN": 0.83, "HISS": 0.96, "r²SCAN": 0.4}, "its_width_at_0_K_eV": {"HSE06": 0.32, "DD-r²SCAN": 0.33, "HISS": 0.36, "r²SCAN": 0.29}, "absorbed_light_that_frees_the_carrier_eV": {"HSE06": 1.25, "DD-r²SCAN": 1.4, "HISS": 1.66, "r²SCAN": 0.75}, "doubts_on_the_cross_section": "In HSE06 the capture releases over three times its relaxation energy, where one vibration gives far too little, and other routes usually take over.", "direct_multiphonon_cross_section_at_300_K_cm²": {"HSE06": 9.8e-22, "DD-r²SCAN": 2.8e-22, "HISS": 8.9e-23, "r²SCAN": 3.3e-20}, "its_range_among_the_hybrids_in_decades": 1.0, "in_HSE06": {"coupling_eV_per_u½Å": 0.014, "coupling_taken_at": "Sn_C–Sn_C(-2)", "Sommerfeld_factor_at_300_K": 0.00065, "coefficient_at_300_K_cm³_per_s": 1.7e-14, "cross_section_cm²": {"150 K": 1.6e-23, "450 K": 1.1e-20}, "its_activation_energy_near_300_K_eV": 0.16}}, "hole_capture": {"reaction": "Sn_C–Sn_C(-2) + h⁺ → Sn_C–Sn_C(-1)", "centre": "attractive", "energy_released_eV": {"HSE06": 4.2, "DD-r²SCAN": 4.38, "HISS": 4.62, "r²SCAN": 3.71}, "barrier_rests_on_an_extended_curve_in": "HISS", "barrier_on_the_curves_eV": {"HSE06": "not found, as the level stops moving", "DD-r²SCAN": "not found, as the level stops moving", "HISS": "over 2.5", "r²SCAN": "not found, as the level stops moving"}, "Marcus's_barrier_eV": {"DD-r²SCAN": "over 2.5", "HISS": "over 2.5"}, "emitted_light_eV": {"HSE06": 4.05, "DD-r²SCAN": 4.19, "HISS": 4.36, "r²SCAN": 3.61}, "its_width_at_0_K_eV": {"HSE06": 0.09, "DD-r²SCAN": 0.09, "r²SCAN": 0.09}, "absorbed_light_that_frees_the_carrier_eV": {"HSE06": 4.55, "DD-r²SCAN": 4.75, "HISS": 5.06, "r²SCAN": 3.96}, "doubts_on_the_cross_section": "An attractive centre often captures much faster through its hydrogen-like states.", "direct_multiphonon_cross_section_at_300_K_cm²": {"HISS": "under 1e-24"}, "in_HSE06": {"coupling_eV_per_u½Å": 0.0042, "coupling_taken_at": "Sn_C–Sn_C(-1)", "Sommerfeld_factor_at_300_K": 32.0}}, "agreement_between_methods": {"the_level_lies": {"in the gap's upper half": "HSE06, DD-r²SCAN, HISS and r²SCAN"}, "the_electron's_capture_is": {"inverted": "HSE06, DD-r²SCAN, HISS and r²SCAN"}, "the_hole's_capture_is": {"inverted": "HSE06, DD-r²SCAN, HISS and r²SCAN"}, "range_of_λ_among_the_hybrids_as_percent_of_its_mean": 33}, "atoms_in_HSE06": {"orbital_that_takes_the_carrier": "By Löwdin's projections at x = 0.5 and one k-point, which can make like atoms differ, it has 33% on C1 (mostly p), 25% on C8 (mostly p), 8% on C2 (mostly p) and 6% on C7 (mostly p), and 3% on the half of the atoms that is furthest from the defect.", "bonds_and_near_distances_that_change_most_Å_from_-1_to_-2": ["C1–C8 2.39 → 2.57", "C1–Sn1 2.257 → 2.138", "C9–Sn2 2.357 → 2.395", "C7–Sn2 1.950 → 1.985", "C8–Sn2 2.015 → 1.985", "C1–Sn2 1.915 → 1.889", "C10–Sn2 2.420 → 2.395"], "columns": "atom | place at x = 0, in Å from the defect's middle | move to x = 1, in Å | moments at x = 0 and 1, in μB", "nearest_atoms": ["Sn1 | 0.73 -0.73 0.78 | 0.02 0.02 -0.02 | 0.02 0.00", "Sn2 | -0.63 0.57 -0.78 | 0.06 0.05 -0.04 | 0.06 0.00", "C1 | 1.26 0.88 -0.72 | 0.04 -0.07 0.07 | 0.31 0.00", "C2 | -0.74 -1.29 -0.64 | -0.01 0.03 -0.01 | 0.02 0.00", "C3 | -1.13 1.18 1.04 | 0.00 0.00 -0.01 | 0.00 0.00", "C4 | 1.92 -1.86 -0.20 | 0.00 -0.01 0.00 | 0.00 0.00", "C5 | -0.30 -1.82 1.99 | 0.01 0.01 -0.01 | 0.00 0.00", "C6 | 1.84 0.35 1.95 | 0.01 -0.01 0.03 | 0.01 0.00", "C7 | -2.13 0.42 -2.01 | 0.00 0.00 0.00 | 0.02 0.00", "C8 | -0.31 2.16 -1.98 | -0.06 0.03 -0.04 | 0.23 0.00", "C9 | -2.90 1.16 -0.94 | 0.01 -0.01 0.00 | 0.00 0.00", "C10 | -1.08 2.94 -0.92 | -0.02 0.01 -0.01 | 0.01 0.00"]}, "curves_in_HSE06": {"columns": "x | Q in u½Å | the cell's energy in eV above its own minimum, of Sn_C–Sn_C(-1) | of Sn_C–Sn_C(-2). Brackets mark a point that the curve leaves out, as one charge's electrons are changing their state there or before it, and a dash one that wasn't obtained.", "points": ["-3.26 | -3.95 | 2.383 | (4.542)", "-2.35 | -2.85 | 1.383 | (3.444)", "-1.56 | -1.89 | 0.609 | 2.173", "-0.82 | -1.00 | 0.163 | 1.132", "0.00 | 0.00 | 0.000 | 0.347", "0.25 | 0.30 | 0.013 | 0.196", "0.50 | 0.61 | 0.050 | 0.087", "0.75 | 0.91 | 0.102 | 0.022", "1.00 | 1.21 | 0.156 | 0.000", "1.63 | 1.98 | 0.327 | 0.143", "2.29 | 2.78 | 0.735 | 0.607", "2.95 | 3.57 | (1.462) | 1.412", "3.62 | 4.38 | (2.584) | 2.618"]}, "host_crystal": {"primitive_cell_Å": ["0.0000 1.7799 -1.7799", "-1.7799 -1.7799 0.0000", "0.0000 1.7799 1.7799"], "supercell_matrix": [[-3, 0, 3], [-3, 0, -3], [-3, -6, -3]], "nearest_image_Å": 10.7, "means_over_directions_in_r²SCAN": {"optical_permittivity": 5.78, "static_permittivity": 5.78}, "masses_of_one_band_and_valley_in_HSE06": {"electron": {"density_of_states": 0.48, "harmonic_mean": 0.37}, "hole": {"density_of_states": 0.61, "harmonic_mean": 0.33}}}, "notes_on_the_results": {"notes_with_values_in_HSE06_unless_they_name_another_method": ["In Sn_C–Sn_C(-1), Sn has left its site.", "Sn_C–Sn_C(-1) is never the lowest charge (a negative U), by at least 0.37 eV: 0 and -2 are equal at 4.57 eV from the valence band's edge.", "In Sn_C–Sn_C(-2), Sn has left its site.", "In the search for starts this pair at -1 and -2 lay above its separated parts at every Fermi level, so there it isn't bound, and would last only while they can't move.", "In HSE06, DD-r²SCAN and r²SCAN the level stops moving along the line before it reaches the valence band. An excited state, which an extended curve may follow, or other motions could still take it there, so this doesn't show that holes are captured slowly.", "In HSE06 and DD-r²SCAN the carrier moves to other atoms on the way to the valence band, and the curves follow it. Its first orbital might still reach the band.", "In HISS the carrier changes its orbital on the defect between the minima. The curves keep to one orbital, so barriers beyond that change are less sure."]}, "run_times": ["HSE06 relaxation and search for lower electronic states in our DFT code, 3 runs (216 atoms): 21 to 39 s each on one H100.", "HSE06 in our DFT code: both charges' relaxations, the points of both curves, and the searches for lower electronic states (216 atoms): 172 s on one H100.", "HSE06 relaxation of the perfect supercell, and band edges in the primitive cell, in our DFT code (216 atoms): 9 s on one H200.", "HSE06 electron–phonon couplings with the band edges in our DFT code (216 atoms): 106 s on one H100.", "DD-r²SCAN in our DFT code: both charges' relaxations, the points of both curves, and the searches for lower electronic states (216 atoms): 224 s on one H100.", "DD-r²SCAN relaxation of the perfect supercell, and band edges in the primitive cell, in our DFT code (216 atoms): 15 s on one H200.", "HISS in our DFT code: both charges' relaxations, the points of both curves, and the searches for lower electronic states (216 atoms): 224 s on one H100.", "HISS relaxation of the perfect supercell, and band edges in the primitive cell, in our DFT code (216 atoms): 27 s on one H200.", "r²SCAN in our DFT code: both charges' relaxations, the points of both curves, and the searches for lower electronic states (216 atoms): 828 s on 32 vCPUs (Intel Xeon 6975P-C).", "r²SCAN relaxation of the perfect supercell, and band edges in the primitive cell, in our DFT code (216 atoms): 27 s on 32 vCPUs (Intel Xeon)."]}